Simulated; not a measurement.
{"step": "H in the O vacancy + H on a nearby anion → the vacancy + H₂, in a cell of charge +2", "site": "a vacancy of O", "place": "2.0 Å into the amorphous Al₂O₃ from interface 1, amorphous InGaZnO₄ under amorphous Al₂O₃", "stack": "amorphous Al₂O₃ on amorphous InGaZnO₄", "series": ["the reactions of one O vacancy (at O122, a vacancy of O) in a stack of amorphous Al₂O₃ on amorphous InGaZnO₄, by the reagent", "the step H in the O vacancy + H on a nearby anion → the vacancy + H₂, in a cell of charge +2, at the O vacancy of amorphous Al₂O₃ in a stack of amorphous Al₂O₃ on amorphous InGaZnO₄, by its depth at interface 1, amorphous InGaZnO₄ under amorphous Al₂O₃", "H in the O vacancy + H on a nearby anion → the vacancy + H₂, in a cell of charge +2, at the vacancy that O122 leaves in a stack of amorphous Al₂O₃ on amorphous InGa₃Zn₂O₈, and in stacks made from the same glass, by the channel's share of In among In and Ga"], "model": "The clean cell has 270 atoms and is 11.0 × 11.0 Å in the plane. It repeats 14 Å of amorphous InGaZnO₄ and 11 Å of amorphous Al₂O₃, with no vacuum. The periodic stack has 14 Å of amorphous InGaZnO₄ and 11 Å of amorphous Al₂O₃, with two abrupt interfaces and no hydrogen. Both glasses were melted and quenched together, with walls to keep their cations from mixing, on the learned potential NEP89, and then annealed on the learned potential PET-MAD, while a restraint kept the layers from polarising along the normal. This one was chosen from 8 that r²SCAN relaxed, by their energies, gaps, built-in fields and odd coordinations. r²SCAN aged it by keeping whichever of 630 local disturbances lowered it, and relaxed its atoms and its period at a fixed area. The disorder of so small a cell leaves a built-in field of about 0.4 V/nm in the amorphous InGaZnO₄, in r²SCAN. It is one model of many possible local structures.", "method": "Plane-wave PAW DFT in our DFT code, with waves that fade out about a cutoff of 510 eV and end at 561, the one k-point (¼, ¼, ¼) and 0.01 eV of Gaussian smearing. A model of springs sketched routes for this step, with its possible partners and the sides from which they meet. A learned potential followed those, and proposed 4 routes. The meta-GGA r²SCAN took a single point at each one's top, and relaxed the ends of the lowest 3, with all atoms free in a fixed lattice. It ran a climbing-image nudged elastic band of five inner images on 2 of them, and the one with about the lowest top is given, with a preference for the named bonds and for low ends. The screened hybrid HSE06 then relaxed that route's ends and band again. The values in the double range-separated hybrid HISS are single points on HSE06's structures. A charge's periodic images are removed by this study's own solution of Komsa and Pasquarello's model for layered dielectrics. A band edge is the bulk's in the same functional, lined up by the potential in its layer. Every functional's start, top and end were solved with a search for lower electronic states. This is one step at one site of one model, and another mechanism can be lower. The energies have no vibrations, tunnelling or temperature.", "known_errors": "Against 10 measured activation energies of H₂'s reaction with dangling bonds and of the H's loss, with zero-point terms, HSE06 was 0.35 eV off on average (16% of their size). That missed our marks, but beat predicting no change between like cases. The others' mean misses were: HISS 0.36 eV (17%), r²SCAN 0.39 eV (18%). At the Si and Ge of a channel, its barriers counted from H₂ in the gas were on average 0.33 eV too low (21%), and its energies to free an H atom 0.48 eV too high (18%). Some of the measured barriers count from H₂ dissolved in the oxide, which could move that first error by 0.1 eV (6%) either way. Those are all in Si, SiGe, SiC or SiO₂, and no other material's, passivant's or step's energy was checked. In 162 cases drawn at random, a wider search from another seed found a top over 0.1 eV lower in r²SCAN for 11, by up to 1.05 eV (65% of its barrier). In 124 cases, VASP's r²SCAN barrier on the same structures differed by 0.01 eV on average (0.9%).", "conventions": "The reaction energy is the end's less the start's. Each is this route's own local minimum, with the reactants or the products side by side, and their lowest form can lie well under it. Atoms keep their numbers in the clean stack, but for added ones and the site's own H, which follow those, and z runs across the layers. Each near atom is given in one periodic image, so a bond may cross the cell's edge. An IAO charge is an atom's charge in our DFT code's intrinsic atomic orbitals. This thin cell's gap is wider than the bulk's, so it can hold a carrier on atoms that it would leave in a thick layer.", "bonds_in_HSE06": {"broken": ["In25–H271", "Al183–H271", "O199–H272"], "formed": ["Al146–O213", "Al150–O199", "H271–H272"]}, "barrier_eV": {"HSE06": 1.55, "HISS": 1.72, "r²SCAN": 1.42}, "reverse_barrier_eV": {"HSE06": 0.42, "HISS": 0.49, "r²SCAN": 0.42}, "reaction_energy_eV": {"HSE06": 1.13, "HISS": 1.22, "r²SCAN": 0.99}, "agreement_of_the_functionals": {"spread_of_the_barrier": "0.30 eV, or 19% of HSE06's barrier", "all_give_the_reaction_energy_one_sign": true}, "paths": {"HSE06": {"distance_along_it_angstrom": [0.0, 0.56, 1.25, 1.91, 2.47, 3.06, 3.54], "uncorrected_energy_eV": [0.0, 0.04, 0.54, 1.14, 1.52, 1.17, 1.1], "lengths_angstrom": {"In25–H271": [2.09, 2.13, 2.37, 2.68, 2.97, 2.81, 2.64], "Al146–O213": [2.55, 2.3, 2.17, 2.14, 2.14, 2.15, 2.18], "Al150–O199": [2.53, 2.33, 2.08, 1.99, 1.97, 1.99, 2.01], "Al178–H271": [3.52, 3.47, 3.32, 3.2, 3.01, 3.09, 3.27], "Al183–H271": [1.65, 1.64, 1.63, 1.64, 1.73, 1.98, 2.07], "O199–H272": [0.99, 0.99, 1.28, 1.85, 2.12, 2.15, 2.24], "O262–H272": [1.61, 1.56, 1.15, 1.0, 1.26, 1.84, 2.1], "H271–H272": [2.53, 2.49, 2.25, 1.65, 1.01, 0.77, 0.76]}}, "r²SCAN": {"distance_along_it_angstrom": [0.0, 0.64, 1.17, 1.85, 2.41, 3.02, 3.51], "uncorrected_energy_eV": [0.0, 0.05, 0.44, 1.07, 1.4, 1.06, 0.98], "lengths_angstrom": {"In25–H271": [2.11, 2.15, 2.35, 2.67, 2.97, 2.82, 2.63], "Al146–O213": [2.52, 2.24, 2.17, 2.13, 2.13, 2.14, 2.16], "Al150–O199": [2.5, 2.28, 2.09, 2.0, 1.97, 1.99, 2.01], "Al178–H271": [3.5, 3.45, 3.33, 3.21, 3.01, 3.09, 3.27], "Al183–H271": [1.65, 1.64, 1.64, 1.64, 1.73, 1.98, 2.08], "O199–H272": [0.99, 1.0, 1.22, 1.83, 2.12, 2.15, 2.25], "O262–H272": [1.6, 1.53, 1.2, 1.0, 1.25, 1.84, 2.11], "H271–H272": [2.53, 2.49, 2.28, 1.69, 1.03, 0.77, 0.76]}}}, "hydrogen's_vibrations_in_r²SCAN": {"moving_atoms_with_all_others_held": ["H271", "H272"], "harmonic_modes_per_cm": {"start": [690, 804, 927, 1206, 1713, 3091], "top": ["699i", 588, 1078, 1373, 1527, 1606], "end": [311, 457, 517, 604, 909, 4099]}, "zero_point_energy_to_add_eV": {"barrier": {"H": -0.14, "D": -0.099}, "reverse_barrier": {"H": -0.045, "D": -0.032}, "reaction_energy": {"H": -0.095, "D": -0.067}}}, "rates": {"about": "Estimates as (kT/h) exp(−barrier/kT), with any zero-point term above, and with no entropy or tunnelling. They are for atoms that already lie as at that end, so the supply of a reactant isn't in them. A barrier under 0.15 eV has none, nor has a path with no top between its ends, or an end that is held or that lies over a dip. The isotope ratio is from the harmonic partition functions of the modes above. An error of 0.1 eV is a factor of 18 at 125 °C, and of 6 at 400 °C.", "forward at 125 °C": {"log10_per_second": {"HSE06": -4.9, "HISS": -7.1, "r²SCAN": -3.3}, "spread_in_decades": 3.8, "rate_over_that_with_D_for_every_moving_H": 3.5}, "forward at 400 °C": {"log10_per_second": {"HSE06": 2.6, "HISS": 1.3, "r²SCAN": 3.6}, "spread_in_decades": 2.3, "rate_over_that_with_D_for_every_moving_H": 2.3}, "reverse at 125 °C": {"log10_per_second": {"HSE06": 8.2, "HISS": 7.3, "r²SCAN": 8.2}, "spread_in_decades": 0.9, "rate_over_that_with_D_for_every_moving_H": 2.4}, "reverse at 400 °C": {"log10_per_second": {"HSE06": 10.3, "HISS": 9.8, "r²SCAN": 10.3}, "spread_in_decades": 0.5, "rate_over_that_with_D_for_every_moving_H": 2.1}}, "electrons_in_HSE06": {"gap of amorphous InGaZnO₄, eV": 2.62, "start": {"iao_charges": {"H271": -0.25, "H272": 0.38, "Al183": 1.23, "Al178": 1.34, "In25": 1.26, "O262": -0.88}}, "top": {"iao_charges": {"H271": -0.21, "H272": 0.29, "Al183": 1.28, "Al178": 1.35, "In25": 1.3, "O262": -0.8}}, "end": {"iao_charges": {"H271": 0.01, "H272": 0.11, "Al183": 1.38, "Al178": 1.34, "In25": 1.28, "O262": -0.9}}}, "ends_in_HSE06": {"start": [{"atom": "H271", "bonds_angstrom": {"Al183": 1.646, "In25": 2.094}, "bond_angles_degrees": [115.2]}, {"atom": "H272", "bonds_angstrom": {"O199": 0.985}}, {"atom": "Al183", "bonds_angstrom": {"H271": 1.646, "O205": 1.715, "O220": 1.732, "O199": 1.786}, "bond_angles_degrees": [103.2, 105.3, 106.5, 110.0, 114.9, 116.2]}, {"atom": "Al178", "bonds_angstrom": {"O264": 1.741, "O262": 1.781, "O101": 1.783, "O259": 1.794}, "bond_angles_degrees": [94.3, 100.7, 110.4, 110.6, 114.3, 127.1]}, {"atom": "In25", "bonds_angstrom": {"O106": 2.081, "H271": 2.094, "O117": 2.123, "O225": 2.146, "O229": 2.181}}, {"atom": "O262", "bonds_angstrom": {"Al178": 1.781, "Al147": 1.81, "Al157": 1.877}, "bond_angles_degrees": [97.1, 112.6, 120.6]}], "end": [{"atom": "H271", "bonds_angstrom": {"H272": 0.76}}, {"atom": "H272", "bonds_angstrom": {"H271": 0.76}}, {"atom": "Al183", "bonds_angstrom": {"O199": 1.7, "O205": 1.701, "O220": 1.713}, "bond_angles_degrees": [111.3, 116.3, 131.7]}, {"atom": "Al178", "bonds_angstrom": {"O264": 1.745, "O262": 1.754, "O101": 1.783, "O259": 1.799}, "bond_angles_degrees": [95.5, 100.0, 109.4, 112.3, 113.3, 126.7]}, {"atom": "In25", "bonds_angstrom": {"O106": 2.077, "O117": 2.093, "O229": 2.151, "O225": 2.163}, "bond_angles_degrees": [90.0, 90.5, 106.1, 111.1, 120.9, 134.2]}, {"atom": "O262", "bonds_angstrom": {"Al178": 1.754, "Al147": 1.791, "Al157": 1.821}, "bond_angles_degrees": [97.5, 113.2, 124.7]}]}, "near_atoms_in_HSE06_angstrom": {"start": {"H272": [-0.58, 0.55, 0.79], "H271": [1.54, 0.72, -0.56], "O262": [-1.17, -0.73, 0.01], "O199": [-0.16, 1.11, 1.49], "Al183": [1.38, 1.67, 0.78], "Al178": [-1.75, -0.05, -1.53], "Al157": [-0.18, -2.32, 0.05], "O270": [-0.02, -2.09, 1.83], "O115": [1.5, -2.32, -0.49], "O101": [-1.64, 1.73, -1.51], "Al147": [-2.53, -1.28, 1.07], "O264": [-0.73, -0.42, -2.9], "Al150": [-0.4, -0.83, 3.09], "O205": [1.41, 3.28, 0.19], "O220": [2.62, 1.29, 1.92], "O260": [-0.99, -2.88, -1.62], "O225": [2.76, -0.61, -2.25], "O137": [-2.45, 2.31, 1.09], "Al146": [3.15, -1.62, -0.82], "Al145": [-1.67, 1.93, 2.66], "O259": [-3.24, -1.05, -1.57], "O233": [-2.17, -1.16, 2.79], "In25": [2.71, 1.53, -2.1], "Ga11": [-0.75, 2.29, -3.09], "O230": [-2.74, -2.9, 0.47], "O106": [1.07, 2.52, -2.92], "O250": [-3.99, -0.41, 0.87], "O213": [3.5, -1.46, 1.7], "O229": [3.85, 2.34, -0.42], "Al168": [-4.74, -0.13, -1.17], "O134": [2.77, 4.29, -2.08], "O117": [3.48, 1.53, -4.08], "O204": [5.32, 2.98, -2.53], "Ga8": [5.29, 1.71, -3.81]}, "top, those over 0.1 Å from the start": {"H272": [0.0, 0.0, 0.0], "H271": [0.89, 0.41, -0.23], "O262": [-1.05, -0.7, -0.08], "O199": [-0.32, 0.93, 1.88], "Al183": [1.08, 1.55, 1.06], "Al147": [-2.41, -1.23, 1.1], "Al150": [-0.39, -0.67, 3.03], "O205": [1.29, 3.08, 0.3], "O220": [2.59, 1.17, 1.83], "O225": [2.76, -0.55, -2.05], "Al146": [3.18, -1.63, -0.61], "In25": [2.82, 1.59, -2.15], "O250": [-3.89, -0.39, 0.9], "O213": [3.47, -1.51, 1.51]}, "end, those over 0.1 Å from the start": {"H272": [0.6, 0.35, -0.14], "H271": [1.27, 0.55, -0.43], "O199": [-0.29, 0.95, 1.83], "Al183": [1.09, 1.75, 1.25], "Al150": [-0.39, -0.68, 3.0], "O205": [1.28, 3.16, 0.32], "O225": [2.76, -0.51, -2.06], "Al146": [3.18, -1.62, -0.64], "In25": [2.89, 1.65, -2.2], "O106": [1.09, 2.46, -2.84], "O213": [3.45, -1.49, 1.52], "O117": [3.52, 1.5, -4.19], "O204": [5.22, 2.89, -2.51]}}, "other_routes_in_r²SCAN": ["Its top lies 0.18 eV over the given one's."], "run_times": ["r²SCAN relaxation in our DFT code (270 atoms): 71 s on 16 vCPUs (AMD EPYC).", "r²SCAN single point with a search for lower states in our DFT code, 4 runs (270 to 271 atoms): 135 to 223 s each on 16 vCPUs (AMD EPYC).", "sketches of the reaction's routes from a model of springs: 5 s on 2 vCPUs (AMD EPYC).", "searches for saddles and their ends with a learned potential, and not DFT (271 atoms): 29 s on one shared H100.", "r²SCAN single point in our DFT code, 4 runs (271 atoms): 73 to 81 s each on 16 vCPUs (AMD EPYC).", "r²SCAN relaxation of a reaction's end in our DFT code, 6 runs (271 atoms): 133 to 272 s each on 16 vCPUs (AMD EPYC).", "r²SCAN elastic band in our DFT code, 2 runs (271 atoms): 990 to 1,125 s each on 16 vCPUs (AMD EPYC).", "HSE06 relaxation in our DFT code (270 atoms): 19 s on one H200.", "HSE06 single point with a search for lower states in our DFT code, 4 runs (270 to 271 atoms): 35 to 43 s each on one H200.", "HSE06 relaxation of a reaction's end in our DFT code, 2 runs (271 atoms): 20 to 21 s each on one H200.", "HSE06 elastic band in our DFT code (271 atoms): 98 s on one H200.", "HISS single point with a search for lower states in our DFT code, 3 runs (271 atoms): 52 to 76 s each on one H200.", "HISS single point with a search for lower states in our DFT code (270 atoms): 63 s on one H100.", "r²SCAN displacements of hydrogen in our DFT code, 3 runs (271 atoms): 465 to 514 s each on 16 vCPUs (AMD EPYC)."]}